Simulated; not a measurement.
{"material": "amorphous SiO₂/largely crystalline HfO₂ with an oxide layer of 75% Ba and 25% Ta", "family": "dipole layers between amorphous silica and largely crystalline hafnia", "design": {"dopant": "Ta", "codopant": "Ba", "share": 75}, "added_cations_1e14_per_cm2": {"Ba": 5.44, "Ta": 1.81}, "method": "Learned potentials made this structure. NEP89 quenched the two films, and PET-MAD relaxed them, and then, with every mass set to 25 u, melted the middle of the stack at 5000 K, held it at 3200 K for 4.5 ps, cooled it to 1400 K in 9 ps and then to 100 K, and relaxed it. r²SCAN at 500 eV (PAW, Γ point, dipole correction) then relaxed it for up to 12 steps, towards 0.12 eV/Å. Atoms tagged 0 stayed where the potentials put them, and those tagged 2 moved as one body. The undoped stacks' and crystalline oxides' values were calculated beforehand in the DFT code, with the same PAW files. A threshold shift is the vacuum step of a blank, which is the same stack with a layer of HfO₂, less this stack's.", "check_against_measurements": "This method missed its check: for six elements, differences between mean shifts were 0.32 V off, where 0.25 was allowed and predicting no change gives 0.44. That supports a large change's direction, and not its size. The other quantities are unchecked. No measured shift was compared for Ba.", "limits": "There is no silicon channel, gate metal or fixed charge, and the layer was put at the interface by hand. The potentials have no explicit long-range electrostatics. PET-MAD's energies favour large dipoles more than r²SCAN's do, so it probably exaggerates differences between layers. The slab's free faces can set its gap. The melt's height is fixed by an assumed volume for each oxide, which the added thickness mostly repeats.", "note": "This is one small glass. Its step scatters from glass to glass by 0.6 to 1.2 V, depending on the layer, so only the mean of many is a prediction. A state's shares are as the DFT code divides it among the atoms, and another division would give other shares.", "zero_of_the_shifts": "The blank only adds HfO₂ to HfO₂, which should shift nothing, yet its vacuum step lies 0.26 ± 0.05 V from that of the stack with no layer, for an unknown cause. So the zero of these shifts is unsure by about that much, and those from the blank were mostly more negative than the measured ones.", "threshold_shift_of_all_cells_V": {"mean": -1.09, "standard_error": 0.079, "cells": 127, "mean_from_the_stack_with_no_layer": -0.825}, "r2SCAN": {"vacuum_step_hafnia_less_silica_eV": -1.678, "slab_gap_eV": 4.039, "highest_filled_state_shares": {"Si": 0.04, "O": 0.95, "Hf": 0.0, "Ba": 0.01, "Ta": 0.0}, "lowest_empty_state_shares": {"Si": 0.0, "O": 0.4, "Hf": 0.59, "Ba": 0.0, "Ta": 0.0}, "threshold_shift_V": -0.101, "largest_force_left_eV_per_angstrom": 0.537, "dopants": {"Ba": {"effective_coordination_number": 5.42, "oxygen_bond_angstrom": 2.684, "share_of_its_oxygens_on_Si": 0.52, "share_of_its_oxygens_on_Hf": 0.41}, "Ta": {"effective_coordination_number": 4.08, "oxygen_bond_angstrom": 1.886, "share_of_its_oxygens_on_Si": 0.11, "share_of_its_oxygens_on_Hf": 0.56}}, "Si_O_Si_bridges": 43, "oxygens_on_one_Si": 10, "O_O_bonds": 0}, "structure_from_the_learned_potentials": {"cell_angstrom": [10.5, 10.5, 30.0], "elements": "Si O O Si O O O O O O O O O O Si O O O O Si O Si O Si O O O Si O O Si O Si Si O O O O O Si O O Si Si Si Si Si O O O O O O Si Si O O O Si Si Si Si O O O O O O Si Si O O O O O Hf O O Hf Hf O O O Hf Hf O Hf O Hf O O Hf O O O O O O O O O O Hf Hf O Hf O Hf Hf Hf O O Hf O O O O O O O O Hf O O O O O O Hf O O Hf O Hf Hf O Hf O Hf Hf Hf O O O Ba Ba Ba O O Ba O O O Ta O O Ta Ba O O O Ba O", "tags": "0110000011001011011111110101001001100110111010111110011011000011000001101222211212122212221112222212212111211111211122111211212112221111222121221111111111111111111", "positions_angstrom": [[5.218, 5.362, 8.101], [1.053, 6.313, 12.133], [8.418, 3.858, 9.48], [4.324, 3.213, 6.212], [1.137, 1.319, 6.027], [6.629, 0.207, 6.23], [0.399, 10.289, 8.182], [4.559, 6.758, 7.542], [0.552, 4.449, 9.613], [4.623, 2.774, 10.574], [2.836, 3.386, 5.57], [2.194, 7.564, 6.758], [0.817, 8.165, 10.076], [7.838, 1.337, 8.347], [1.028, 2.94, 9.32], [9.47, 6.282, 10.265], [4.456, 1.588, 6.34], [9.125, 9.462, 9.924], [6.428, 4.128, 11.857], [8.897, 1.766, 12.203], [5.315, 5.262, 9.713], [4.328, 9.891, 9.526], [3.378, 0.427, 10.305], [6.708, 3.438, 13.304], [0.028, 6.51, 5.609], [7.721, 2.116, 13.296], [10.154, 7.907, 7.763], [0.125, 7.121, 11.167], [5.563, 3.87, 5.336], [4.366, 4.037, 7.634], [0.847, 3.19, 16.323], [4.326, 9.26, 6.389], [7.028, 4.199, 6.037], [9.563, 5.008, 9.259], [9.685, 8.124, 12.122], [3.38, 8.829, 8.754], [7.637, 2.713, 6.246], [5.2, 9.154, 10.658], [5.353, 2.691, 13.898], [1.472, 2.885, 6.306], [3.875, 4.868, 12.002], [5.43, 8.043, 13.131], [5.787, 9.255, 12.174], [0.607, 7.782, 6.439], [4.556, 1.305, 13.657], [0.201, 0.11, 6.56], [8.924, 9.454, 11.547], [8.043, 1.607, 10.817], [10.424, 4.488, 16.884], [9.982, 2.881, 12.159], [3.278, 1.674, 12.663], [1.792, 2.91, 7.898], [9.182, 0.542, 6.249], [5.005, 4.323, 11.04], [8.601, 2.232, 9.454], [9.522, 5.233, 7.659], [7.4, 9.218, 11.985], [1.99, 2.552, 10.562], [10.381, 8.952, 8.995], [7.81, 1.194, 6.745], [5.103, 0.162, 6.782], [3.623, 8.076, 7.328], [10.204, 2.023, 9.247], [9.477, 0.225, 12.404], [5.194, 0.178, 8.39], [0.514, 9.245, 5.725], [6.644, 5.122, 7.333], [0.252, 3.848, 5.833], [9.777, 5.136, 6.072], [3.379, 1.856, 11.011], [0.093, 2.039, 15.493], [8.309, 4.967, 5.35], [0.29, 2.043, 20.432], [5.394, 8.588, 22.84], [5.395, 5.869, 22.655], [1.897, 7.124, 24.237], [1.896, 5.87, 22.655], [3.633, 9.937, 20.942], [8.916, 6.208, 20.639], [5.392, 1.868, 24.228], [5.66, 7.391, 18.684], [3.642, 0.575, 24.593], [0.23, 7.28, 20.7], [7.143, 9.706, 23.126], [0.144, 4.461, 23.143], [1.891, 3.344, 22.846], [0.931, 6.446, 17.158], [7.14, 3.016, 24.663], [8.89, 1.868, 24.231], [8.893, 3.347, 22.85], [6.925, 2.012, 20.42], [3.526, 8.8, 19.106], [7.19, 4.745, 21.019], [7.143, 8.27, 24.659], [1.887, 0.62, 22.642], [8.898, 5.875, 22.661], [8.89, 0.622, 22.642], [1.896, 8.59, 22.839], [3.705, 7.319, 20.526], [0.141, 3.015, 24.664], [5.392, 0.618, 22.641], [7.136, 10.019, 20.992], [3.643, 4.458, 23.135], [1.911, 0.853, 20.55], [0.201, 4.724, 20.982], [5.327, 6.092, 20.586], [3.645, 8.272, 24.658], [1.979, 6.058, 20.511], [7.27, 3.687, 19.236], [0.068, 3.646, 19.106], [8.794, 7.572, 19.122], [3.614, 4.843, 21.035], [5.394, 7.122, 24.238], [5.571, 1.783, 17.619], [1.942, 7.482, 18.766], [7.055, 7.303, 20.882], [7.14, 0.574, 24.598], [3.647, 5.827, 24.61], [1.813, 7.055, 15.651], [1.618, 5.038, 18.788], [3.608, 1.867, 20.096], [3.644, 9.707, 23.122], [5.522, 4.844, 19.046], [2.123, 3.834, 15.597], [7.144, 5.827, 24.616], [1.808, 10.042, 19.008], [8.894, 8.593, 22.848], [0.08, 10.051, 20.974], [8.894, 0.953, 20.426], [5.394, 3.343, 22.844], [0.152, 5.828, 24.619], [1.89, 1.868, 24.23], [8.919, 4.91, 19.134], [5.285, 0.853, 20.525], [7.17, 8.707, 19.426], [5.434, 10.003, 18.958], [0.145, 9.709, 23.124], [0.139, 0.574, 24.599], [8.896, 7.125, 24.244], [0.039, 8.73, 19.27], [7.143, 4.461, 23.14], [8.841, 10.064, 19.014], [3.641, 3.016, 24.659], [0.148, 8.271, 24.657], [1.446, 3.947, 12.959], [3.618, 6.489, 13.945], [3.693, 3.554, 17.669], [3.742, 9.351, 17.141], [4.681, 5.72, 16.283], [7.772, 6.918, 13.848], [6.727, 10.14, 16.169], [0.003, 8.223, 17.289], [4.145, 0.754, 15.151], [5.16, 0.169, 16.796], [7.271, 4.486, 14.34], [7.281, 7.059, 16.301], [6.18, 5.994, 17.245], [1.391, 9.995, 15.975], [8.856, 2.381, 18.842], [1.234, 2.497, 17.807], [7.097, 4.291, 17.277], [8.082, 2.276, 15.994], [5.384, 0.2, 12.826]]}, "structure_after_r2SCAN": {"cell_angstrom": [10.5, 10.5, 30.0], "elements": "Si O O Si O O O O O O O O O O Si O O O O Si O Si O Si O O O Si O O Si O Si Si O O O O O Si O O Si Si Si Si Si O O O O O O Si Si O O O Si Si Si Si O O O O O O Si Si O O O O O Hf O O Hf Hf O O O Hf Hf O Hf O Hf O O Hf O O O O O O O O O O Hf Hf O Hf O Hf Hf Hf O O Hf O O O O O O O O Hf O O O O O O Hf O O Hf O Hf Hf O Hf O Hf Hf Hf O O O Ba Ba Ba O O Ba O O O Ta O O Ta Ba O O O Ba O", "tags": "0110000011001011011111110101001001100110111010111110011011000011000001101222211212122212221112222212212111211111211122111211212112221111222121221111111111111111111", "positions_angstrom": [[5.218, 5.362, 8.101], [1.038, 6.335, 12.108], [8.402, 3.854, 9.487], [4.324, 3.213, 6.212], [1.137, 1.319, 6.027], [6.629, 0.207, 6.23], [0.399, 10.289, 8.182], [4.559, 6.758, 7.542], [0.528, 4.47, 9.608], [4.641, 2.871, 10.594], [2.836, 3.386, 5.57], [2.194, 7.564, 6.758], [0.81, 8.16, 10.076], [7.838, 1.337, 8.347], [1.008, 2.966, 9.301], [9.435, 6.285, 10.257], [4.456, 1.588, 6.34], [9.133, 9.475, 9.93], [6.488, 4.233, 11.852], [8.916, 1.756, 12.224], [5.33, 5.306, 9.71], [4.313, 9.908, 9.498], [3.39, 0.482, 10.257], [6.75, 3.483, 13.275], [0.028, 6.51, 5.609], [7.782, 2.192, 13.318], [10.154, 7.907, 7.763], [0.089, 7.121, 11.144], [5.563, 3.87, 5.336], [4.366, 4.037, 7.634], [0.589, 4.386, 16.308], [4.326, 9.26, 6.389], [7.028, 4.199, 6.037], [9.535, 5.007, 9.252], [9.658, 8.107, 12.109], [3.38, 8.829, 8.754], [7.637, 2.713, 6.246], [5.227, 9.164, 10.572], [5.361, 2.756, 13.761], [1.472, 2.885, 6.306], [3.932, 5.006, 12.05], [5.268, 8.171, 13.057], [5.766, 9.314, 12.087], [0.607, 7.782, 6.439], [4.597, 1.381, 13.457], [0.201, 0.11, 6.56], [8.905, 9.442, 11.547], [8.065, 1.609, 10.835], [10.183, 5.749, 16.755], [10.105, 2.757, 12.152], [3.254, 1.724, 12.568], [1.792, 2.91, 7.898], [9.182, 0.542, 6.249], [5.03, 4.423, 11.075], [8.598, 2.229, 9.454], [9.522, 5.233, 7.659], [7.381, 9.17, 11.951], [2.0, 2.619, 10.517], [10.381, 8.952, 8.995], [7.81, 1.194, 6.745], [5.103, 0.162, 6.782], [3.623, 8.076, 7.328], [10.198, 2.032, 9.231], [9.435, 0.19, 12.454], [5.194, 0.178, 8.39], [0.514, 9.245, 5.725], [6.644, 5.122, 7.333], [0.252, 3.848, 5.833], [9.777, 5.136, 6.072], [3.386, 1.929, 10.925], [-0.147, 3.174, 15.545], [8.309, 4.967, 5.35], [-0.085, 3.533, 20.442], [5.005, 10.095, 22.73], [5.006, 7.376, 22.546], [1.508, 8.631, 24.127], [1.507, 7.377, 22.546], [3.162, 11.411, 20.912], [8.521, 7.72, 20.508], [5.003, 3.375, 24.119], [5.568, 8.615, 18.366], [3.253, 2.082, 24.484], [-0.183, 8.764, 20.621], [6.754, 11.213, 23.016], [-0.245, 5.968, 23.033], [1.502, 4.85, 22.737], [0.54, 7.74, 17.09], [6.752, 4.523, 24.553], [8.502, 3.376, 24.121], [8.505, 4.854, 22.74], [6.447, 3.421, 20.17], [2.969, 10.258, 19.125], [6.837, 6.228, 20.934], [6.754, 9.777, 24.549], [1.498, 2.127, 22.532], [8.509, 7.382, 22.552], [8.502, 2.128, 22.532], [1.507, 10.098, 22.729], [3.404, 8.741, 20.355], [-0.247, 4.522, 24.555], [5.003, 2.125, 22.531], [6.791, 11.475, 20.798], [3.255, 5.965, 23.026], [1.52, 2.358, 20.436], [-0.149, 6.202, 20.878], [5.033, 7.525, 20.42], [3.256, 9.779, 24.548], [1.604, 7.489, 20.415], [6.976, 5.118, 19.189], [-0.26, 5.073, 19.056], [8.464, 9.022, 18.931], [3.236, 6.308, 20.932], [5.006, 8.629, 24.128], [4.943, 2.682, 17.01], [1.46, 8.894, 18.753], [6.681, 8.786, 20.665], [6.752, 2.081, 24.488], [3.258, 7.334, 24.5], [1.533, 8.171, 15.587], [1.298, 6.442, 18.69], [3.278, 3.272, 19.969], [3.256, 11.214, 23.012], [5.197, 6.181, 18.954], [1.91, 4.873, 15.518], [6.756, 7.334, 24.506], [1.365, 11.515, 18.94], [8.506, 10.1, 22.738], [-0.333, 11.512, 20.866], [8.535, 2.334, 20.339], [5.005, 4.85, 22.734], [-0.237, 7.335, 24.509], [1.502, 3.375, 24.12], [8.593, 6.383, 18.996], [4.902, 2.193, 20.455], [6.831, 10.166, 19.054], [4.868, 11.258, 18.951], [-0.243, 11.216, 23.014], [-0.25, 2.081, 24.489], [8.508, 8.632, 24.134], [-0.33, 10.16, 19.11], [6.755, 5.968, 23.031], [8.538, 11.549, 18.828], [3.253, 4.523, 24.549], [-0.24, 9.778, 24.548], [1.477, 3.997, 12.963], [3.156, 6.948, 13.8], [3.463, 4.762, 17.618], [3.201, 10.441, 17.153], [4.458, 6.832, 16.104], [7.533, 6.876, 13.6], [6.555, 10.77, 16.915], [-0.279, 9.584, 17.103], [4.124, 0.803, 14.887], [4.834, 0.901, 16.749], [7.257, 4.502, 14.371], [7.179, 7.824, 15.905], [5.962, 7.151, 17.045], [1.149, 10.836, 15.448], [8.551, 3.8, 18.832], [0.938, 3.863, 17.869], [6.69, 5.321, 17.218], [7.877, 2.971, 16.302], [5.462, 0.331, 12.613]]}, "run_times": ["melt and quench of 2 cells with the learned potential PET-MAD, 64 runs (163 atoms): 2,052 to 5,131 s each on 4 vCPUs (AMD EPYC, Intel Xeon).", "r²SCAN relaxation, 128 runs (163 atoms): 124 to 1,197 s each on 16 vCPUs (AMD EPYC, Intel Xeon).", "HSE06 single point, 4 runs (163 atoms): 412 to 1,347 s each on 16 vCPUs (AMD EPYC, Intel Xeon)."]}